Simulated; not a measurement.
{"formula": "BeCdSn2As4", "space_group": "I-42m", "property": "Mössbauer parameters", "of": {"nucleus": "119Sn"}, "method": {"name": "r²SCAN+rVV10", "program": "dft", "known_error": "In our tests its isomer shifts missed 27 measured ones by 0.12 mm/s on average, and its splittings were typically a quarter off, and too large for tin(II)."}, "notes": ["The parameters are for atoms at rest. Velocities are for the γ ray of 23.87 keV. The splitting has the sign of eQVzz, for the excited level's tabulated quadrupole moment Q of −132 mb (Stone, IAEA, INDC(NDS)-0833, 2021).", "The isomer shift is against CaSnO₃ or SnO₂, from the density at the nucleus by a straight line that is fitted to the measured shifts of 27 sites. How well it ranks similar crystals hasn't been tested.", "Spin–orbit coupling is left out, which can move the gradients at and beside Sn. In our tests it moved some heavy elements' by next to nothing, and Bi's in Bi₂Se₃ by over half.", "The remaining notes are on the crystal's structure and ground state.", "The ground state's two gaps alone don't show whether spin–orbit coupling has inverted the bands.", "With spin–orbit coupling a gap in r²SCAN+rVV10 is usually too narrow, unless the bands are inverted, so it needn't be nearer the real one than the gap without."], "caution": "The crystal's structure or ground state is in some doubt; see the notes after the results.", "values": {"sites": {"Sn": {"isomer_shift_mm_per_s": 1.81, "quadrupole_splitting_mm_per_s": 0.03, "Vzz_1e21_V_per_m2": -0.39, "asymmetry": 0, "Vzz_axis": "along c"}}}, "structure": {"cell": {"a": 5.879, "c": 11.437}, "sites": [["Be", "2a", 0, 0, 0], ["Cd", "2b", 0, 0, 0.5], ["Sn", "4d", 0, 0.5, 0.25], ["As", "8i", 0.2242, 0.2242, 0.1113]], "relaxed_in": "r²SCAN+rVV10", "starting_structure": "a calculated one from the Alexandria database"}, "ground_state": {"method": "r²SCAN+rVV10", "program": "dft", "energy_above_hull_meV_per_atom": 10, "magnetic_order": "none"}, "notes_on_the_results": {"notes": ["By Löwdin's projections, Sn's valence shell holds 1.32 s and 2.22 p electrons, of which the p orbital along the axis of Vzz holds 0.73 electrons, and the two across it 0.74 each on average. These counts move charge from anions to cations, so they compare only between sites with like neighbours, and to about 0.03 electron. In our tests an imbalance of under 0.2 electron followed the gradient poorly. In a few test crystals an s electron was worth about +3.6 mm/s of shift, and a p electron −0.4.", "The remaining notes are on the crystal's structure and ground state.", "In r²SCAN+rVV10, a gap as narrow as this crystal's is often half the real one, or less."]}, "run_times": {"this_property": ["r²SCAN+rVV10 single point with electric field gradients (8 atoms, 200 k-points): 16 s on 4 vCPUs (AMD EPYC).", "r²SCAN+rVV10 single point (8 atoms, 200 k-points): 22 s on 4 vCPUs (AMD EPYC).", "Together these used 2.5 vCPU-minutes."]}}